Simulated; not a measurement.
{"formula": "PdCrSnO6", "space_group": "P4_2nm", "property": "magnetocrystalline anisotropy and orbital moments", "method": {"name": "r²SCAN with spin–orbit coupling, in the projected form, by second variation, without the spins' canting", "program": "dft", "known_error": "Our tests hardly cover such a crystal, and so don't give its error. r²SCAN has no unique form for spins that can tilt. On 60 random magnets with small cells, in the DFT code but with older PAW data and coarser k-meshes, the spin–orbit part in its multicollinear form, which we trust less, differed from the projected form's by a median of 21%, and had the other sign for 6."}, "notes": ["The anisotropy is for 0 K, and includes the dipolar energy. We haven't tested the orbital moments against measurements.", "An element's sites are numbered as they come in the structure.", "The remaining notes are on the crystal's structure and ground state.", "r²SCAN can choose the wrong magnetic order, or give one to a crystal that really has none."], "caution": "Some of these results are doubtful; see the notes after them.", "values": {"anisotropy_constant_MJ_per_m3": 0.18, "anisotropy_energy_meV_per_magnetic_atom": 0.11, "easy_axis": "c", "direction_is_clear_of_the_known_error": null, "orbital_moments_μB": {"spins along c": {"Cr": -0.03}, "spins along a": {"Cr": -0.027}}}, "structure": {"cell": {"a": 4.562, "c": 9.26}, "sites": [["Pd", "2a", 0, 0, 0], ["Cr", "2a", 0, 0, 0.3348], ["Sn", "2a", 0, 0, 0.6662], ["O", "4c", 0.185, 0.185, 0.1728], ["O", "4c", 0.1931, 0.1931, 0.4927], ["O", "4c", 0.2049, 0.2049, 0.8359]], "relaxed_in": "r²SCAN", "starting_structure": "a calculated one from the Alexandria database"}, "ground_state": {"method": "r²SCAN", "program": "dft", "energy_above_hull_meV_per_atom": 69, "magnetic_order": "antiferromagnetic"}, "notes_on_the_results": {"notes": ["In the calculated order, spins are opposed in all of the Cr–Cr pairs at 4.56 Å and in half at 5.64 Å. The real crystal's pattern can be another.", "These values may be far off, even in sign, since it is an insulator whose Cr has 2 of one spin's d orbitals, and none of the other's, over 80% full.", "Spin–orbit coupling is added to the collinear state by second variation. In r²SCAN the spin moments within atomic spheres are Cr ±1.69, O3 ±0.06 μB. Without spin–orbit coupling, and on a rough k-mesh, the gap is about 0.6 eV.", "The easy axis comes out as c. Spins at right angles to it, along a, cost 0.107 meV per magnetic atom more, so K = 0.178 MJ/m³. In our tests on insulators semilocal functionals have missed by as much as this K, so which direction is easiest is in some doubt.", "In meV per magnetic atom, the energy along a less that along c is made of +0.099 from spin–orbit coupling in second variation and +0.009 from the dipolar fields between the atoms (without a sample's shape). Half the change in each element's spin–orbit energy is Pd +0.034, Cr +0.054, Sn +0.003, O +0.005. That splits what two elements cause together equally between them, and would add up to the first part if second order were exact.", "Orbital moments are means over a site's atoms, projected on orthogonalised (Löwdin) atomic orbitals, in second variation, and positive where parallel to the atom's spin.", "The dipolar part is summed over the spin density of the run without spin–orbit coupling. It leaves out each atom's field on itself, taking an atom to be all the points that lie nearest to it. With touching spheres as the atoms, it would be +0.007 meV per magnetic atom, in place of +0.009.", "In its projected form, r²SCAN sees the spin density only along the direction that is being tested, so a tilt of the spins away from that direction has no exchange field. Symmetry lets the spins cant when they lie along some of these directions. The projected form leaves out the energy of that canting, which can exceed the whole anisotropy, and reverse its sign. Second variation in the multicollinear form, which includes canting but can also give an ion a false anisotropy, above all one of spin ½, would make the whole energy along a less that along c +0.079 meV per magnetic atom, in place of +0.107.", "The finest k-mesh has 600 points, with a smearing of 0.05 eV. The directions are compared by their free energies at that smearing. The PAW data and the cutoff, of 594 eV, are the defaults of the DFT code.", "The remaining notes are on the crystal's structure and ground state.", "Without a U, the gap in r²SCAN of a compound with moments on an open d shell can be several times too narrow."]}, "run_times": {"this_property": ["r²SCAN single point (36 atoms, 75 k-points, spin-polarised): 20 s on 8 vCPUs (Intel Xeon).", "NumPy and SciPy, dipolar sum over the spin density: 10 s on 8 vCPUs (Intel Xeon).", "r²SCAN single point with force-theorem magnetic anisotropy, continued from the converged state, 2 runs (36 atoms, 75 k-points, 600-point k-mesh for the non-self-consistent bands, spin-polarised): 4.3 to 4.7 min each on 8 vCPUs (Intel Xeon).", "Together these used 76 vCPU-minutes."]}}